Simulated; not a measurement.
{"material": "amorphous SiO₂/largely crystalline HfO₂ with an oxide layer of 75% Gd and 25% In", "family": "dipole layers between amorphous silica and largely crystalline hafnia", "design": {"dopant": "Gd", "codopant": "In", "share": 25}, "added_cations_1e14_per_cm2": {"Gd": 5.44, "In": 1.81}, "method": "Learned potentials made this structure. NEP89 quenched the two films, and PET-MAD relaxed them, and then, with every mass set to 25 u, melted the middle of the stack at 5000 K, held it at 3200 K for 4.5 ps, cooled it to 1400 K in 9 ps and then to 100 K, and relaxed it. r²SCAN in VASP at 420 eV (PAW, Γ point, dipole correction) then relaxed it for up to 12 steps, towards 0.12 eV/Å. Atoms tagged 0 stayed where the potentials put them, and those tagged 2 moved as one body. A threshold shift is the vacuum step of a blank, which is the same stack with a layer of HfO₂, less this stack's. The learned potential is poor for open 4f shells, so it melted Y in place of Gd, and only the DFT relaxation tells the two apart. There Gd is trivalent, with its 4f electrons held in the core, so their levels are left out of the gap. Our DFT code has no PAW file of Eu, Gd or Yb with 4f in the core, so VASP calculated these cells. The undoped ones are our DFT code's.", "check_against_measurements": "This method missed its check: for six elements, differences between mean shifts were 0.32 V off, where 0.25 was allowed and predicting no change gives 0.44. That supports a large change's direction, and not its size. The other quantities are unchecked. Measured with Gd alone, in other stacks: about −0.35 V from a cap of unknown dose, though +0.11 V without the gate's silicon overlayer (Caraveo-Frescas et al., Applied Physics Letters, 2012). No measured shift was compared for In.", "limits": "There is no silicon channel, gate metal or fixed charge, and the layer was put at the interface by hand. The potentials have no explicit long-range electrostatics. PET-MAD's energies favour large dipoles more than r²SCAN's do, so it probably exaggerates differences between layers. The slab's free faces can set its gap. The melt's height is fixed by an assumed volume for each oxide, which the added thickness mostly repeats.", "note": "This is one small glass. Its step scatters from glass to glass by 0.6 to 1.2 V, depending on the layer, so only the mean of many is a prediction. A state's shares are of its weight inside VASP's PAW spheres, and another division would give other shares.", "zero_of_the_shifts": "The blank only adds HfO₂ to HfO₂, which should shift nothing, yet its vacuum step lies 0.26 ± 0.05 V from that of the stack with no layer, for an unknown cause. So the zero of these shifts is unsure by about that much, and those from the blank were mostly more negative than the measured ones.", "threshold_shift_of_all_cells_V": {"mean": -0.324, "standard_error": 0.075, "cells": 127, "mean_from_the_stack_with_no_layer": -0.064}, "r2SCAN": {"vacuum_step_hafnia_less_silica_eV": -0.531, "slab_gap_eV": 3.827, "highest_filled_state_shares": {"O": 0.92, "Si": 0.0, "Hf": 0.07, "Gd": 0.01, "In": 0.0}, "lowest_empty_state_shares": {"O": 0.36, "Si": 0.03, "Hf": 0.17, "Gd": 0.2, "In": 0.24}, "threshold_shift_V": -1.04, "largest_force_left_eV_per_angstrom": 0.067, "dopants": {"Gd": {"effective_coordination_number": 5.4, "oxygen_bond_angstrom": 2.296, "share_of_its_oxygens_on_Si": 0.37, "share_of_its_oxygens_on_Hf": 0.67}, "In": {"effective_coordination_number": 4.13, "oxygen_bond_angstrom": 2.083, "share_of_its_oxygens_on_Si": 0.44, "share_of_its_oxygens_on_Hf": 0.56}}, "Si_O_Si_bridges": 42, "oxygens_on_one_Si": 12, "O_O_bonds": 0}, "structure_from_the_learned_potentials": {"cell_angstrom": [10.5, 10.5, 29.0], "elements": "O Si Si O O Si Si O O Si O O O O O O Si Si O O O O O Si O O O O O Si O O Si Si Si O O O O O Si O Si O O Si O Si O O O O O O Si Si Si O Si O Si O O O O O Si Si Si O O O O O O O Hf O O Hf Hf O Hf O Hf O O Hf O O O Hf O O Hf O Hf O O Hf O O O O Hf O O O Hf Hf O O O Hf O Hf O Hf O O O Hf O Hf O Hf O O O Hf O O Hf O O Hf O Hf O O O Hf O O O Gd O O Gd O O In O In O Gd Gd O O Gd O O Gd O", "tags": "01110110100100100000110011110000010110001101001101000110001101001101100012212112121121211212222111121122221221122221211121122112121112212211212211111111111111111111", "positions_angstrom": [[3.617, 1.126, 7.231], [9.529, 5.376, 9.686], [7.227, 1.096, 11.183], [10.15, 1.153, 9.978], [2.63, 7.328, 5.405], [7.171, 5.919, 11.437], [2.044, 9.608, 14.1], [6.095, 4.151, 5.642], [2.047, 2.885, 14.395], [1.507, 3.139, 6.027], [9.418, 0.23, 5.858], [2.022, 8.18, 9.935], [2.141, 4.634, 5.788], [0.182, 6.115, 5.85], [7.969, 2.357, 10.339], [10.441, 2.784, 5.695], [6.279, 2.517, 5.832], [1.749, 6.162, 6.181], [7.219, 9.412, 6.71], [8.988, 1.961, 7.781], [2.396, 8.939, 12.643], [9.205, 2.15, 14.817], [2.459, 2.173, 5.131], [8.832, 9.543, 6.811], [5.999, 6.591, 10.636], [4.32, 8.452, 10.924], [10.08, 9.147, 10.888], [2.754, 6.421, 11.829], [9.32, 8.074, 6.415], [2.61, 7.685, 8.5], [4.846, 8.746, 6.171], [6.202, 2.205, 7.431], [6.778, 5.261, 6.632], [5.778, 4.677, 14.053], [9.443, 6.507, 6.786], [10.446, 6.088, 10.829], [5.643, 3.119, 10.111], [1.699, 2.822, 7.622], [9.465, 6.393, 8.418], [7.808, 2.2, 5.38], [9.393, 10.173, 9.898], [8.287, 6.809, 12.223], [3.26, 8.761, 5.948], [7.792, 1.285, 12.692], [5.09, 1.649, 5.115], [9.194, 1.832, 6.156], [3.286, 1.653, 9.771], [2.805, 7.965, 11.393], [9.324, 9.931, 8.31], [0.012, 7.32, 13.35], [3.969, 6.852, 8.814], [2.619, 8.9, 7.426], [6.53, 4.688, 8.132], [8.076, 5.101, 10.378], [4.488, 2.164, 10.786], [3.077, 2.262, 8.258], [6.088, 8.315, 7.078], [6.265, 6.781, 6.587], [9.843, 6.231, 12.367], [9.996, 3.839, 9.364], [3.602, 1.123, 5.6], [3.737, 2.835, 12.032], [8.343, 5.433, 6.287], [1.749, 6.509, 7.788], [0.576, 10.349, 13.916], [6.542, 4.917, 12.557], [5.746, 3.326, 8.509], [9.29, 2.368, 9.325], [5.073, 7.58, 9.793], [5.972, 8.356, 8.71], [3.092, 10.142, 5.098], [4.138, 3.494, 8.358], [1.653, 3.186, 17.084], [0.293, 7.869, 21.879], [0.342, 9.62, 23.834], [9.263, 10.36, 19.075], [1.708, 9.618, 22.359], [1.513, 9.709, 20.123], [7.026, 8.248, 17.397], [6.956, 2.611, 22.377], [3.17, 6.245, 18.691], [5.545, 0.866, 21.889], [8.627, 4.301, 19.877], [1.773, 2.352, 20.144], [9.548, 4.362, 23.469], [5.007, 2.457, 18.722], [8.4, 9.616, 23.899], [2.863, 2.453, 18.506], [1.208, 0.793, 17.927], [8.068, 4.361, 22.09], [3.511, 4.308, 19.221], [6.956, 6.112, 22.377], [3.143, 9.616, 23.893], [8.402, 6.116, 23.899], [1.707, 2.617, 22.356], [7.395, 4.336, 18.275], [0.005, 7.369, 19.783], [1.826, 6.426, 20.166], [0.608, 8.261, 18.034], [6.96, 9.613, 22.373], [1.929, 8.643, 15.426], [4.185, 2.779, 16.229], [5.586, 2.612, 23.849], [5.541, 4.361, 21.891], [1.706, 6.118, 22.359], [2.822, 7.868, 22.075], [9.961, 5.547, 19.305], [8.071, 7.863, 22.086], [9.546, 7.864, 23.469], [5.594, 4.254, 19.541], [7.025, 5.806, 20.323], [5.542, 7.857, 21.89], [8.401, 2.611, 23.902], [9.548, 0.865, 23.468], [5.587, 6.11, 23.85], [7.878, 0.529, 14.923], [0.291, 4.367, 21.877], [7.631, 0.984, 19.53], [5.258, 6.007, 18.439], [5.875, 0.69, 15.226], [0.344, 2.617, 23.834], [5.269, 1.269, 17.058], [6.967, 2.816, 20.327], [4.29, 4.365, 23.471], [5.586, 9.614, 23.84], [2.703, 4.273, 15.771], [9.352, 2.391, 19.71], [2.825, 0.866, 22.073], [9.307, 10.372, 16.221], [4.29, 7.864, 23.471], [9.984, 4.707, 12.889], [7.132, 0.959, 17.655], [0.297, 0.97, 19.746], [2.821, 4.37, 22.075], [0.342, 6.116, 23.835], [2.281, 9.466, 18.285], [0.296, 0.871, 21.877], [4.291, 0.864, 23.47], [3.736, 8.208, 18.753], [2.335, 5.971, 16.963], [8.073, 0.864, 22.082], [8.946, 8.85, 17.486], [3.144, 2.617, 23.886], [3.144, 6.119, 23.89], [1.588, 5.433, 14.569], [2.2, 4.577, 12.699], [6.8, 9.831, 20.24], [8.658, 7.855, 19.306], [0.658, 1.455, 15.603], [3.682, 0.436, 17.904], [4.152, 4.588, 14.087], [0.721, 6.989, 15.574], [8.018, 9.411, 13.94], [9.668, 9.184, 12.858], [3.003, 0.303, 14.582], [4.257, 1.965, 14.064], [8.349, 3.303, 13.233], [6.378, 5.722, 15.081], [9.308, 7.11, 16.38], [7.309, 6.117, 16.893], [5.574, 1.019, 11.314], [7.821, 10.303, 10.43], [6.283, 7.865, 19.501], [6.354, 3.171, 14.26]]}, "structure_after_r2SCAN": {"cell_angstrom": [10.5, 10.5, 29.0], "elements": "O Si Si O O Si Si O O Si O O O O O O Si Si O O O O O Si O O O O O Si O O Si Si Si O O O O O Si O Si O O Si O Si O O O O O O Si Si Si O Si O Si O O O O O Si Si Si O O O O O O O Hf O O Hf Hf O Hf O Hf O O Hf O O O Hf O O Hf O Hf O O Hf O O O O Hf O O O Hf Hf O O O Hf O Hf O Hf O O O Hf O Hf O Hf O O O Hf O O Hf O O Hf O Hf O O O Hf O O O Gd O O Gd O O In O In O Gd Gd O O Gd O O Gd O", "tags": "01110110100100100000110011110000010110001101001101000110001101001101100012212112121121211212222111121122221221122221211121122112121112212211212211111111111111111111", "positions_angstrom": [[3.617, 1.126, 7.231], [9.588, 5.349, 9.653], [7.299, 1.05, 11.212], [10.202, 1.136, 9.953], [2.63, 7.328, 5.405], [7.259, 5.864, 11.407], [2.316, 9.556, 14.093], [6.095, 4.151, 5.642], [2.295, 2.79, 14.359], [1.507, 3.139, 6.027], [9.418, 0.23, 5.858], [2.072, 8.168, 9.958], [2.141, 4.634, 5.788], [0.182, 6.115, 5.85], [8.058, 2.344, 10.408], [10.441, 2.784, 5.695], [6.279, 2.517, 5.832], [1.749, 6.162, 6.181], [7.219, 9.412, 6.71], [8.988, 1.961, 7.781], [2.547, 8.794, 12.677], [9.425, 2.062, 14.766], [2.459, 2.173, 5.131], [8.832, 9.543, 6.811], [6.12, 6.582, 10.587], [4.394, 8.394, 10.932], [10.13, 9.14, 10.889], [2.848, 6.32, 11.759], [9.32, 8.074, 6.415], [2.61, 7.685, 8.5], [4.846, 8.746, 6.171], [6.202, 2.205, 7.431], [6.778, 5.261, 6.632], [5.97, 4.668, 14.009], [9.443, 6.507, 6.786], [10.521, 6.076, 10.758], [5.699, 3.037, 10.081], [1.699, 2.822, 7.622], [9.465, 6.393, 8.418], [7.808, 2.2, 5.38], [9.434, 10.154, 9.897], [8.405, 6.67, 12.249], [3.26, 8.761, 5.948], [7.9, 1.171, 12.702], [5.09, 1.649, 5.115], [9.194, 1.832, 6.156], [3.336, 1.602, 9.745], [2.891, 7.874, 11.385], [9.324, 9.931, 8.31], [0.21, 7.237, 13.281], [3.969, 6.852, 8.814], [2.619, 8.9, 7.426], [6.53, 4.688, 8.132], [8.147, 5.047, 10.338], [4.538, 2.1, 10.766], [3.077, 2.262, 8.258], [6.088, 8.315, 7.078], [6.265, 6.781, 6.587], [9.992, 6.169, 12.323], [10.058, 3.816, 9.318], [3.602, 1.123, 5.6], [3.795, 2.792, 11.99], [8.343, 5.433, 6.287], [1.749, 6.509, 7.788], [0.863, 10.304, 13.878], [6.582, 4.837, 12.459], [5.746, 3.326, 8.509], [9.328, 2.355, 9.323], [5.12, 7.532, 9.785], [5.972, 8.356, 8.71], [3.092, 10.142, 5.098], [4.138, 3.494, 8.358], [1.956, 3.13, 17.079], [0.762, 7.718, 21.681], [0.811, 9.469, 23.636], [9.69, 10.24, 18.905], [2.177, 9.467, 22.161], [1.896, 9.512, 19.89], [7.424, 8.189, 17.253], [7.426, 2.46, 22.18], [3.634, 6.114, 18.56], [6.014, 0.715, 21.691], [9.085, 4.15, 19.689], [2.22, 2.186, 19.985], [10.018, 4.211, 23.272], [5.478, 2.298, 18.608], [8.87, 9.465, 23.702], [3.29, 2.345, 18.347], [1.646, 0.656, 17.768], [8.537, 4.21, 21.893], [3.986, 4.163, 19.038], [7.426, 5.961, 22.179], [3.612, 9.465, 23.696], [8.872, 5.964, 23.701], [2.177, 2.466, 22.159], [7.831, 4.174, 18.099], [0.462, 7.248, 19.616], [2.259, 6.266, 19.99], [0.992, 8.084, 17.832], [7.429, 9.462, 22.175], [2.232, 8.649, 15.477], [4.421, 2.646, 16.231], [6.056, 2.46, 23.652], [6.01, 4.21, 21.693], [2.176, 5.967, 22.161], [3.292, 7.717, 21.877], [10.376, 5.441, 19.145], [8.54, 7.712, 21.888], [10.016, 7.713, 23.271], [6.064, 4.108, 19.383], [7.501, 5.642, 20.141], [6.012, 7.706, 21.693], [8.87, 2.46, 23.705], [10.018, 0.714, 23.27], [6.056, 5.959, 23.652], [8.165, 0.456, 15.044], [0.76, 4.216, 21.68], [8.08, 0.872, 19.296], [5.705, 5.872, 18.303], [6.143, 0.65, 15.109], [0.813, 2.466, 23.637], [5.624, 1.153, 16.953], [7.446, 2.675, 20.142], [4.759, 4.214, 23.274], [6.055, 9.463, 23.642], [2.957, 4.16, 15.707], [9.808, 2.244, 19.478], [3.294, 0.715, 21.875], [9.739, 10.283, 16.17], [4.759, 7.713, 23.274], [10.223, 4.625, 12.786], [7.558, 0.8, 17.384], [0.746, 0.811, 19.581], [3.29, 4.219, 21.878], [0.812, 5.964, 23.638], [2.681, 9.311, 18.013], [0.765, 0.72, 21.68], [4.76, 0.713, 23.272], [4.116, 8.074, 18.557], [2.795, 5.899, 16.841], [8.543, 0.713, 21.885], [9.338, 8.718, 17.368], [3.613, 2.466, 23.688], [3.613, 5.968, 23.693], [1.741, 5.295, 14.584], [2.245, 4.457, 12.645], [7.27, 9.744, 20.045], [9.103, 7.736, 19.162], [0.92, 1.378, 15.603], [4.099, 0.28, 17.804], [4.358, 4.496, 14.084], [1.09, 6.922, 15.604], [8.286, 9.35, 14.039], [9.904, 9.138, 12.901], [3.321, 0.217, 14.508], [4.538, 1.901, 13.975], [8.539, 3.201, 13.161], [6.593, 5.781, 14.945], [9.633, 7.006, 16.243], [7.659, 6.008, 16.743], [5.639, 1.003, 11.369], [7.854, 10.293, 10.387], [6.734, 7.746, 19.362], [6.607, 3.195, 14.284]]}, "run_times": ["melt and quench of 2 cells with the learned potential PET-MAD, 64 runs (164 atoms): 2,525 to 8,018 s each on 4 vCPUs (AMD EPYC, Intel Xeon).", "r²SCAN relaxation in VASP, 128 runs (164 atoms): 1,011 to 12,956 s each on 16 vCPUs (AMD EPYC, Intel Xeon).", "HSE06 single point in VASP, 4 runs (164 atoms): 1,352 to 2,880 s each on 16 vCPUs (AMD EPYC)."]}